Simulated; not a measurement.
{"title": "The resistivity that dilute H adds to IrAl", "method": "Plane-wave PAW DFT in our DFT code, at 570 eV with a Fermi–Dirac smearing of 0.1 eV. In a small cell of 64 sites, r²SCAN relaxed each defect from one or more shaken starts with no symmetry, and the lowest end was searched for lower electronic and magnetic states in each functional but LAK, which is run without spin, and only where r²SCAN finds no moment. A moment that gains under 0.01 eV is dropped. That form, and up to two within 0.2 eV of it, were then relaxed with their symmetry held in a large cell of 216 sites at the crystal's own lattice, which chose between them. The resistivity is that of a lone defect in the infinite metal, to all orders in the large cell's self-consistent potential (on 3×3×3 k-points), and is averaged over its equivalent sites and orientations. One at.% is one defect for each 100 of the crystal's atoms. PBEsol, RPBE and LAK take the same structure, scaled to their own volume of the crystal. It's the cold, dilute limit, with no phonons, clusters or Kondo effect, and with no spin–orbit coupling unless that is named.", "our tests": "In our r²SCAN tests on about ten symmetric defects in six good metals, a denser mesh or a smearing of 0.04 eV changed the resistivity by at most 2%, and a cell of half the size by at most 4% (or 5% for one very weak scatterer). On 28 impurities' places, about twice as many fresh starts of the same kinds found nothing lower by more than about 0.01 eV, but other kinds of start often did. The functionals' spread is no bound on the error. Every guest between the sites also had a separate search, which began with it in a host atom's place. That found a lower form for about one in twelve, all in compounds, and their records give that form or tell of it. About half of all the guests between the sites also had a wider search in VASP, which led to a form lower than ours for about 4% of them, so some of the rest probably have one too. Where H, B, C, N, O, F, P, S, Cl or Ar stands for a host atom, it was also searched from farther off that site. That found a lower form or pair at about one site in five, as their records say. Other guests had that search only in a few roomy hosts. About 600 of the searched sites also had a wider search in VASP, which led to a still lower form or pair at about 4% of them, so some of the rest probably have one too.", "lab check": "This method passed its lab check on elemental metals. The main method differed from the measured residual resistivities of 67 solutes and vacancies, in 12 elemental metals, by 30% on average, where our limit for passing is 35%. The 6 vacancies were off by a factor of 1.6 on average (5 too high), and the 12 solutes in cobalt by a factor of 1.6 on average (11 too low). The worst was a magnetic solute, too low by a factor of 4.9 in r²SCAN, but within a quarter in three other functionals. The main method differed from 6 less certain values, among them Ru's only two, by a factor of 2.3 on average. We found no measurement for Rh, Ir or a compound.", "host": {"formula": "IrAl", "structure": "CsCl type", "space group": "Pm-3m (221)", "a, b and c in r²SCAN, Å": [2.994, 2.994, 2.994]}, "defects": [{"defect": "H between the sites", "the added resistivity in the dilute limit, in µΩ·cm per at.%, as a mean over directions": {"r²SCAN": 9.64, "PBEsol": 9.04, "RPBE": 8.76, "LAK": 9.71}, "the methods' range, as % of their mean": 10, "that resistivity from the small cell, in r²SCAN": {"relaxed": 10.5, "relaxed, with spin–orbit coupling": 17.5}, "the relaxed defect, in r²SCAN": {"nearest atoms' distances from it, Å (and those of their sites in the perfect crystal)": ["2 Ir at 1.69 (1.50)"], "largest move of a host atom, Å": 0.19, "swelling of the crystal at a fixed number of sites, Å³, from the stress": 5.1, "Bader charge, e": -0.3, "host atoms' median Bader charges, e": {"Ir": -2.33, "Al": 2.33}}, "search": {"starts": 5, "of which ended in this form": 5}, "doubts": ["Some of these results are doubtful; see the notes after them."], "notes_on_the_results": {"doubts": ["Spin–orbit coupling, which these values lack, raises the small cell's by 67%."]}}, {"defect": "H bound to a vacancy on the Ir site", "the added resistivity in the dilute limit, in µΩ·cm per at.%, as a mean over directions": {"r²SCAN": 8.27, "PBEsol": 7.75, "RPBE": 7.64, "LAK": 9.14}, "the methods' range, as % of their mean": 18, "that resistivity from the small cell, in r²SCAN": {"relaxed": 8.83, "with the host's atoms left on their sites": 15.5, "relaxed, with spin–orbit coupling": 14.0}, "the relaxed defect, in r²SCAN": {"nearest atoms' distances from it, Å (and those of their sites in the perfect crystal)": ["1 Ir at 1.64 (1.64)"], "largest move of a host atom, Å": 0.15, "distance from the site's middle, Å": 1.36, "swelling of the crystal at a fixed number of sites, Å³, from the stress": -3.3, "Bader charge, e": -0.43, "host atoms' median Bader charges, e": {"Ir": -2.32, "Al": 2.33}}, "search": {"starts": 6, "of which ended in this form": 6}, "doubts": ["Some of these results are doubtful; see the notes after them."], "notes_on_the_results": {"doubts": ["Spin–orbit coupling, which these values lack, raises the small cell's by 59%."]}}, {"defect": "H bound to a vacancy on the Al site", "the added resistivity in the dilute limit, in µΩ·cm per at.%, as a mean over directions": {"r²SCAN": 4.75, "PBEsol": 4.26, "RPBE": 4.11, "LAK": 5.61}, "the methods' range, as % of their mean": 32, "that resistivity from the small cell, in r²SCAN": {"relaxed": 6.27, "with the host's atoms left on their sites": 8.34, "relaxed, with spin–orbit coupling": 7.52}, "the relaxed defect, in r²SCAN": {"nearest atoms' distances from it, Å (and those of their sites in the perfect crystal)": ["2 Ir at 1.75 (1.76)"], "largest move of a host atom, Å": 0.07, "distance from the site's middle, Å": 1.19, "swelling of the crystal at a fixed number of sites, Å³, from the stress": -5.3, "Bader charge, e": -0.09, "host atoms' median Bader charges, e": {"Ir": -2.32, "Al": 2.33}}, "search": {"starts": 6, "of which ended in this form": 4, "next lowest ends, in r²SCAN": [{"eV higher, in the small cell": 2.34, "nearest atoms": {"Ir": 3}, "shortest distance, Å": 1.69}, {"eV higher, in the small cell": 2.38, "nearest atoms": {"Ir": 2}, "shortest distance, Å": 1.63}]}, "doubts": ["Some of these results are doubtful; see the notes after them."], "notes_on_the_results": {"doubts": ["The small cell's value is 32% higher, so the large one's may not have converged.", "Spin–orbit coupling, which these values lack, raises the small cell's by 20%."]}}], "where it sits": {"about": "Each place's energy over the lowest one's, in eV, with any host atom that it replaces returned to the crystal. Vibrations are left out, and this doesn't say how much dissolves. The energies depend on the host's chemical potentials, and are given at the two outer bounds, where one of its own point defects costs nothing. A compound that forms a second phase first can stop an eV or more short of either. A functional is left out if those defects lack it, or if in it they would form by themselves. A place that is lowest at both bounds is lowest at any composition, and otherwise these don't settle it.", "at the bound that is rich in Ir": {"between the sites": {"PBEsol": 0.86}, "bound to a vacancy on the Ir site": {"PBEsol": 0.23}, "bound to a vacancy on the Al site": {"PBEsol": 0.0}}, "at the bound that is rich in Al": {"between the sites": {"PBEsol": 0.8}, "bound to a vacancy on the Ir site": {"PBEsol": 0.0}, "bound to a vacancy on the Al site": {"PBEsol": 0.1}}, "halfway between those": {"between the sites": {"PBEsol": 0.78}, "bound to a vacancy on the Ir site": {"PBEsol": 0.07}, "bound to a vacancy on the Al site": {"PBEsol": 0.0}}}, "series": ["The resistivity of H between the sites in conductors for wiring", "The resistivity of foreign atoms between the sites of IrAl", "The resistivity of H in place of an atom in conductors for wiring", "The resistivity of foreign atoms on the Ir site of IrAl", "The resistivity of foreign atoms on the Al site of IrAl"], "structures, in r²SCAN": {"crystal": {"primitive vectors, Å": [[2.9939, 0.0, 0.0], [0.0, 2.9939, 0.0], [0.0, 0.0, 2.9939]], "atoms, Å": ["Ir 0 0 0", "Al 1.497 1.497 1.497"], "supercell, in primitive vectors": [[3, 3, 3], [-3, 3, -3], [-3, -3, 3]]}, "H between the sites": {"place in the crystal, Å": [0.0, 0.0, 1.497], "nearest atoms, from there": ["H 0 0 0", "Ir 0 0 -1.688", "Ir 0 0 1.688", "Al -1.503 1.503 0", "Al 1.503 1.503 0", "Al 1.503 -1.503 0", "Al -1.503 -1.503 0", "Ir 2.977 0 -1.51", "Ir 0 -2.977 1.51", "Ir 2.977 0 1.51", "Ir -2.977 0 -1.51", "Ir -2.977 0 1.51", "Ir 0 2.977 -1.51", "Ir 0 2.977 1.51", "Ir 0 -2.977 -1.51", "Al 1.505 -1.505 3.04", "Al 1.505 -1.505 -3.04", "Al -1.505 -1.505 3.04", "Al -1.505 1.505 3.04", "Al 1.505 1.505 3.04", "Al 1.505 1.505 -3.04", "Al -1.505 -1.505 -3.04", "Al -1.505 1.505 -3.04"]}, "H bound to a vacancy on the Ir site": {"place in the crystal, Å": [0.0, 0.0, 0.0], "nearest atoms, from there": ["H 0 1.356 0", "Al 1.416 -1.407 -1.416", "Al 1.416 -1.407 1.416", "Al -1.416 -1.407 -1.416", "Al -1.416 -1.407 1.416", "Al -1.494 1.434 1.494", "Al 1.494 1.434 1.494", "Al 1.494 1.434 -1.494", "Al -1.494 1.434 -1.494", "Ir 0 2.993 0", "Ir 0 -3.014 0", "Ir 3.02 0.008 0", "Ir -3.02 0.008 0", "Ir 0 0.008 3.02", "Ir 0 0.008 -3.02", "Ir 0 -2.983 2.989", "Ir 0 -2.983 -2.989", "Ir 2.989 -2.983 0", "Ir -2.989 -2.983 0", "Ir 0 2.989 -2.989", "Ir 2.989 2.989 0", "Ir -2.989 2.989 0", "Ir 0 2.989 2.989", "Ir 3.003 -0.005 3.003", "Ir 3.003 -0.005 -3.003", "Ir -3.003 -0.005 3.003", "Ir -3.003 -0.005 -3.003"]}, "H bound to a vacancy on the Al site": {"place in the crystal, Å": [1.497, 1.497, 1.497], "nearest atoms, from there": ["H 0.839 0.839 0", "Ir 1.469 1.469 -1.503", "Ir 1.469 1.469 1.503", "Ir -1.502 -1.502 -1.502", "Ir -1.502 -1.502 1.502", "Ir 1.508 -1.507 -1.51", "Ir 1.508 -1.507 1.51", "Ir -1.507 1.508 -1.51", "Ir -1.507 1.508 1.51", "Al -2.927 0.001 0", "Al 0.001 -2.927 0", "Al -0.017 -0.017 2.947", "Al -0.017 -0.017 -2.947", "Al 2.979 -0.035 0", "Al -0.035 2.979 0", "Al -2.98 -2.98 0", "Al -0.002 -2.983 2.982", "Al -0.002 -2.983 -2.982", "Al -2.983 -0.002 2.982", "Al -2.983 -0.002 -2.982", "Al 2.981 -2.984 0", "Al -2.984 2.981 0", "Al 2.985 2.985 0", "Al -0.008 2.988 -2.987", "Al 2.988 -0.008 2.987", "Al 2.988 -0.008 -2.987", "Al -0.008 2.988 2.987"]}}, "run_times": ["r²SCAN relaxation of the perfect crystal in our DFT code (2 atoms): 7 s on 8 vCPUs (AMD EPYC).", "r²SCAN relaxations from several starts, without symmetry, in our DFT code, 3 runs (64 to 65 atoms): 682 to 1,643 s each on 16 vCPUs (AMD EPYC, AMD EPYC 9755, Intel Xeon).", "r²SCAN search for lower electronic states in our DFT code, 3 runs (64 to 65 atoms): 298 to 747 s each on 16 vCPUs (AMD EPYC, Intel Xeon 6975P-C).", "PBEsol stresses of the perfect crystal, for its volume, in our DFT code (2 atoms): 11 s on 8 vCPUs (AMD EPYC).", "PBEsol search for lower electronic states in our DFT code, 3 runs (64 to 65 atoms): 163 to 525 s each on 16 vCPUs (Intel Xeon, Intel Xeon 6975P-C).", "RPBE stresses of the perfect crystal, for its volume, in our DFT code (2 atoms): 11 s on 8 vCPUs (AMD EPYC).", "RPBE search for lower electronic states in our DFT code, 3 runs (64 to 65 atoms): 109 to 756 s each on 16 vCPUs (AMD EPYC, Intel Xeon).", "r²SCAN relaxation in our DFT code, 3 runs (216 to 217 atoms): 138 to 1,715 s each on 16 vCPUs (AMD EPYC, Intel Xeon 6975P-C, Intel Xeon Platinum 8259CL).", "r²SCAN residual resistivity in our DFT code, 8 runs (64 to 217 atoms): 54 to 631 s each on 16 vCPUs (AMD EPYC, Intel Xeon, Intel Xeon 6975P-C).", "PBEsol residual resistivity in our DFT code, 3 runs (216 to 217 atoms): 389 to 568 s each on 16 vCPUs (Intel Xeon, Intel Xeon 6975P-C).", "RPBE residual resistivity in our DFT code, 3 runs (216 to 217 atoms): 343 to 546 s each on 16 vCPUs (AMD EPYC, Intel Xeon).", "LAK stresses of the perfect crystal, for its volume, in our DFT code (2 atoms): 12 s on 8 vCPUs (AMD EPYC).", "LAK residual resistivity in our DFT code, 3 runs (216 to 217 atoms): 314 to 725 s each on 16 vCPUs (AMD EPYC, Intel Xeon 6975P-C).", "r²SCAN+SOC residual resistivity in our DFT code, 3 runs (64 to 65 atoms): 354 to 768 s each on 16 vCPUs (AMD EPYC, Intel Xeon, Intel Xeon 6975P-C).", "r²SCAN single point on the perfect supercell in our DFT code, 2 runs (64 to 216 atoms): 9 to 33 s each on 16 vCPUs (AMD EPYC).", "PBEsol single point on the perfect supercell in our DFT code (216 atoms): 27 s on 16 vCPUs (AMD EPYC).", "RPBE single point on the perfect supercell in our DFT code (216 atoms): 32 s on 16 vCPUs (AMD EPYC).", "r²SCAN stresses of the perfect crystal, for its volume, in our DFT code (2 atoms): 9 s on 8 vCPUs (AMD EPYC)."]}